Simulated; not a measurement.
{"formula": "SrYPd2", "space_group": "P4/mmm", "property": "Bader charges", "method": {"name": "r²SCAN, with Bader's analysis of the density", "program": "our DFT code", "known_error": "In our tests on over 100 crystals, our DFT code's and VASP's mean charges of an element differed by 0.01 e in the median, and by about 0.3 e at most, in perchlorates, where our DFT code's match a calculation with all the electrons."}, "notes": ["A Bader charge is not an oxidation state: in a salt it's usually smaller, and in an alloy it also counts how the atoms share the space.", "Our own script averages the atoms' charges, and gives any maximum of the density on a bond between two like atoms of a non-metal or metalloid to those atoms.", "Electrons between the atoms, as in an electride, count as an atom's unless the density has a maximum there."], "structure": {"cell": {"a": 3.582, "c": 7.335}, "sites": [["Sr", "1a", 0, 0, 0], ["Y", "1b", 0, 0, 0.5], ["Pd", "2h", 0.5, 0.5, 0.2914]], "relaxed_in": "r²SCAN", "starting_structure": "a calculated one from the Alexandria database"}, "values": {"mean_charges_e": {"Sr": 1.28, "Y": 1.67, "Pd": -1.48}, "mean_basin_volumes_Å3": {"Sr": 19.7, "Y": 15.3, "Pd": 29.6}}, "ground_state": {"method": "r²SCAN", "program": "our DFT code", "energy_above_hull_meV_per_atom": 19, "magnetic_order": "none"}, "run_times": {"this_property": ["Our DFT code, r²SCAN single point with Bader charges (4 atoms, 2,250 k-points): 21 s on 4 vCPUs (AMD EPYC)."]}}